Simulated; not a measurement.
{"formula": "Mg2Sn", "space_group": "Fm-3m", "property": "the elastic constants, and the bulk, shear and Young's moduli", "method": {"name": "small strains, starting from the crystal as relaxed in revPBE", "program": "our DFT code", "run_in": "revPBE", "as_run": ["Our DFT code strained the relaxed crystal, in revPBE."], "in_general": "The cell is strained slightly along each independent direction, its atoms are relaxed, and the elastic constants are read from the stresses, in the ground state's own method and magnetic order. The moduli are Hill's means for a dense polycrystal at 0 K. They say how a perfect crystal gives at first, and nothing of when it yields or breaks. Our DFT code, VASP or ABINIT gives the forces and stresses, and our own scripts fit the constants to them. Outside our DFT code they also relax the atoms, and they correct VASP's stress for its cutoff."}, "notes": ["Our DFT code strained the relaxed crystal, in revPBE."], "values": {"bulk_modulus_in_GPa": 39, "shear_modulus_in_GPa": 27, "Young's_modulus_in_GPa": 67}, "structure": {"cell": {"a": 6.87}, "sites": [["Mg", "8c", 0.25, 0.25, 0.25], ["Sn", "4a", 0, 0, 0]], "relaxed_in": "revPBE", "starting_structure": "a measured one from the Crystallography Open Database"}, "notes_on_the_results": {"notes": ["Elastic constants in GPa (atoms relaxed under strains of about 2%): C₁₁ = 69.7, C₁₂ = 23.3, C₄₄ = 30.6.", "A polycrystal, by Hill's mean: bulk modulus 38.8 GPa, shear modulus 27.4 GPa, Young's modulus 66.5 GPa, Poisson's ratio 0.21."]}, "run_times": {"this_calculation": ["Our DFT code, revPBE relaxation in a fixed cell for the elastic constants, 2 runs (3 atoms, 15×15×15 k-mesh, 3 steps): 5 to 6 s each on 16 vCPUs (AMD EPYC)."]}}